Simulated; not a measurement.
{"formula": "BiGaTe", "space_group": "Cm", "property": "point defect", "of": {"defect": "interstitial H"}, "method": {"name": "DD-RSH-CAM supercell at one k-point, with the atoms held where r²SCAN+rVV10 left them after a search in PBEsol, and corrected for its size", "program": "VASP 6.6.1, with our DFT code for the band gap and the permittivities, and pydefect 0.10.1 for the correction", "known_error": "Hydrogen's levels were 0.13 eV from measured ones on average in eight semiconductors."}, "notes": ["Charges from +1 to −1 were calculated, in a supercell of 48 atoms whose images lie 10.8 Å apart. There, at one mean-value k-point, away from Γ, VASP relaxed 16 defect structures with PBEsol, and then, with r²SCAN+rVV10, the best at each charge that the defect held. A relaxation stops, often at its first step in the second functional, once it is predicted to gain under 4 meV more in the first or 8 meV in the second, and that gain is counted. One that runs out of steps may have up to 50 meV left. The size correction (after Kumagai and Oba) uses a static permittivity of 9.5 to 13.8 by axis.", "Only its likeliest places were calculated, so a lower one may have been missed. Only the nearest neighbours are listed, so longer bonds may be left out.", "The remaining notes are on the crystal's structure and ground state.", "The ground state's two gaps alone don't show whether spin–orbit coupling has inverted the bands.", "Without spin–orbit coupling, the gap in r²SCAN+rVV10 of a compound of Pb, Bi or Po can be far wider than the real one, as it is in PbTe and Bi₂Te₃.", "With spin–orbit coupling a gap in r²SCAN+rVV10 is usually too narrow, unless the bands are inverted, so it needn't be nearer the real one than the gap without."], "values": {"host_band_gap_eV": 1.6, "stable_charges": [1, -1], "transition_levels": [{"charges": "+1/-1", "above_valence_band_eV": 0.94, "below_conduction_band_eV": 0.66}]}, "structure": {"cell": {"a": 16.307, "b": 4.151, "c": 6.856, "beta": 115.49}, "sites": [["Bi", "2a", 0, 0, 0], ["Bi", "2a", 0.4931, 0, 0.678], ["Ga", "2a", 0.1836, 0, 0.2512], ["Ga", "2a", 0.674, 0, 0.7872], ["Te", "2a", 0.2502, 0, 0.6809], ["Te", "2a", 0.7798, 0, 0.2101]], "relaxed_in": "r²SCAN+rVV10", "starting_structure": "a calculated one from the Alexandria database"}, "ground_state": {"method": "r²SCAN+rVV10", "program": "our DFT code", "energy_above_hull_meV_per_atom": 52, "magnetic_order": "none"}, "notes_on_the_results": {"notes": ["VASP then ran DD-RSH-CAM on three of the defect's structures and on the perfect cell, with the atoms held. Those are the states that were stable in r²SCAN or might become so, and the hybrid hasn't tested any other charge. The valence-band top is the perfect cell's highest level, moved by r²SCAN's step from its k-point to the true top, and the gap of 1.6 eV is DD-RSH-CAM's by our DFT code. These values leave out spin–orbit coupling, which narrows the ground state's gap by 0.59 eV. DD-RSH-CAM's share of exact exchange falls from 100% at short range to 10% at long range, which is the inverse of the crystal's electronic permittivity, and is half way between at 0.4 Å.", "As the Fermi level rises through the gap, the defect's charge goes from +1 to −1. (+1/−1) lies 0.94 eV above the valence-band top and 0.66 eV below the conduction-band bottom. It takes more than one electron at once (negative U), and there the charge 0 lies 0.47 eV higher.", "Counting from the valence-band top, the study from r²SCAN+rVV10's energies, in HSE06's gap of 1.5 eV, has (+1/−1) at 0.79 eV. That puts (+1/−1) 0.70 eV below HSE06's conduction-band bottom.", "At a charge of +1, it has 1 Ga at 1.57 Å, and one Bi atom has moved 1.0 Å away from it. At a charge of −1, it has 1 Ga at 1.58 Å, and one Ga atom has moved 1.1 Å towards it."]}, "run_times": {"this_property": ["Our DFT code, r²SCAN DFPT permittivity and Born charges with their ground state (6 atoms, 135 k-points, 525-point k-mesh for the density and further k-points of its own for the field's response): 2.4 min on 16 vCPUs (Intel Xeon).", "Our DFT code, RPA@r²SCAN dielectric matrix at one q-point with its ground state (6 atoms, 4 k-points, 874 empty bands, 150 eV screening cutoff): 14 s on 16 vCPUs (AMD EPYC).", "Our DFT code, DD-RSH-CAM single point (6 atoms, 80 k-points): 2.9 min on 16 vCPUs (Intel Xeon).", "Our DFT code, DD-RSH-CAM's screened stand-in single point with band energies (6 atoms, 80 k-points, bands at 5 k-points): 3.7 min on 16 vCPUs (Intel Xeon).", "Our DFT code, r²SCAN single point, 2 runs (6 atoms): 8 s (48 k-points) and 18 s (200 k-points) on 4 vCPUs (AMD EPYC).", "Our DFT code, r²SCAN single point with band energies, 5 runs (6 atoms): from 10 s (48 k-points, bands at 11 k-points) to 24 s (135 k-points, bands at 4 k-points) on 4 vCPUs, summing to 90 s.", "Our DFT code, HSE06 single point with band energies (6 atoms, 80 k-points, bands at 5 k-points): 3.4 min on 16 vCPUs (Intel Xeon).", "Our DFT code, r²SCAN DFPT Γ-point phonons, permittivity and Born charges with their ground state (6 atoms, 135 k-points, 525-point k-mesh for the density and further k-points of its own for the field's response): 2.6 min on 16 vCPUs (Intel Xeon).", "pydefect, finite-size charge corrections, 18 runs: 2 to 4 s each on 4 vCPUs, summing to 45 s.", "Its runs, timed or not, include those on the perfect crystal, and the semilocal search for the defect's structures."]}}